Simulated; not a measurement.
{"material": "amorphous SiO₂/largely crystalline HfO₂ with an oxide layer of B", "family": "dipole layers between amorphous silica and largely crystalline hafnia", "design": {"dopant": "B", "codopant": null, "share": 50}, "added_cations_1e14_per_cm2": {"B": 7.26}, "method": "Learned potentials made this structure. NEP89 quenched the two films, and PET-MAD relaxed them, and then, with every mass set to 25 u, melted the middle of the stack at 5000 K, held it at 3200 K for 4.5 ps, cooled it to 1400 K in 9 ps and then to 100 K, and relaxed it. r²SCAN at 500 eV (PAW, Γ point, dipole correction) then relaxed it for up to 12 steps, towards 0.12 eV/Å. Atoms tagged 0 stayed where the potentials put them, and those tagged 2 moved as one body. A threshold shift is the vacuum step of a blank, which is the same stack with a layer of HfO₂, less this stack's.", "check_against_measurements": "This method missed its check: for six elements, differences between mean shifts were 0.32 V off, where 0.25 was allowed and predicting no change gives 0.44. That supports a large change's direction, and not its size. The other quantities are unchecked. No measured shift was compared for B.", "limits": "There is no silicon channel, gate metal or fixed charge, and the layer was put at the interface by hand. The potentials have no explicit long-range electrostatics. PET-MAD's energies favour large dipoles more than r²SCAN's do, so it probably exaggerates differences between layers. The slab's free faces can set its gap.", "note": "This is one small glass. Its step scatters by about 0.8 V from glass to glass, so only the mean of many is a prediction. A state's shares are as the DFT code divides it among the atoms, and another division would give other shares.", "caution": "Some of these results are doubtful; see the notes after them.", "zero_of_the_shifts": "The blank only adds HfO₂ to HfO₂, which should shift nothing, yet its vacuum step lies 0.26 ± 0.05 V from that of the stack with no layer, for an unknown cause. So the zero of these shifts is unsure by about that much, and those from the blank were mostly more negative than the measured ones. This layer's mean shift is negative from the blank and positive from the stack with no layer, so the calculation doesn't show which way it moves a threshold.", "threshold_shift_of_all_cells_V": {"mean": -0.07, "standard_error": 0.08, "cells": 127, "mean_from_the_stack_with_no_layer": 0.189}, "r2SCAN": {"vacuum_step_hafnia_less_silica_eV": -2.053, "slab_gap_eV": 4.397, "highest_filled_state_shares": {"Si": 0.01, "O": 0.93, "Hf": 0.05, "B": 0.01}, "lowest_empty_state_shares": {"Si": 0.0, "O": 0.4, "Hf": 0.6, "B": 0.0}, "threshold_shift_V": 0.031, "largest_force_left_eV_per_angstrom": 0.487, "dopants": {"B": {"effective_coordination_number": 2.97, "oxygen_bond_angstrom": 1.369, "share_of_its_oxygens_on_Si": 0.43, "share_of_its_oxygens_on_Hf": 0.48}}, "Si_O_Si_bridges": 42, "oxygens_on_one_Si": 12, "O_O_bonds": 0}, "structure_from_the_learned_potentials": {"cell_angstrom": [10.5, 10.5, 29.0], "elements": "Si O Si O Si O Si Si O O O Si O Si O O O Si O O O O Si O Si O O O O Si O O O O O O Si Si Si Si Si O O O O O Si O O O O O O O O O Si O O O Si Si O O O Si O Si O O Si Si O O Hf Hf O O Hf O Hf O O O O Hf Hf O Hf O Hf O O Hf O O O O O Hf O Hf O O O O Hf O O O O Hf O O Hf O O Hf Hf O O Hf O Hf Hf O Hf O O O Hf O O O Hf O O O O O O Hf Hf O O O O B O O O O O B O B O O B O B B B B", "tags": "01010000111111011111110110011001001011101000011110000010000101001101001012122112212112211222111221112121111122121111221112221212122122122212122211111111111111111111", "positions_angstrom": [[3.743, 9.258, 7.485], [6.458, 3.05, 12.052], [0.996, 9.025, 6.644], [3.895, 1.688, 11.237], [5.669, 6.847, 7.651], [3.729, 0.395, 7.699], [1.188, 6.043, 6.324], [9.689, 3.949, 6.093], [8.131, 9.096, 12.896], [3.994, 6.99, 11.397], [2.121, 5.345, 12.24], [8.684, 1.586, 9.582], [1.568, 7.622, 10.667], [0.645, 3.138, 10.299], [6.398, 7.084, 9.076], [4.421, 4.156, 10.708], [4.488, 1.202, 13.9], [5.888, 4.384, 11.349], [0.767, 2.05, 11.493], [8.179, 1.214, 11.13], [5.825, 7.927, 12.558], [2.906, 3.22, 13.093], [3.985, 4.706, 6.446], [10.358, 8.195, 13.895], [3.432, 1.707, 12.81], [5.349, 4.508, 5.52], [6.988, 3.467, 7.354], [9.529, 2.908, 9.977], [2.245, 0.587, 12.906], [10.188, 5.199, 8.759], [9.614, 4.097, 7.72], [10.394, 10.117, 12.113], [8.946, 6.193, 9.043], [3.477, 3.138, 6.684], [0.454, 4.75, 10.13], [4.702, 2.614, 8.766], [5.85, 0.726, 14.662], [7.426, 7.645, 12.772], [3.745, 2.832, 10.078], [4.295, 1.884, 7.381], [7.648, 2.018, 12.478], [2.595, 9.152, 6.336], [4.532, 5.652, 7.696], [8.241, 4.316, 5.388], [0.747, 9.041, 8.254], [2.168, 2.959, 9.625], [2.452, 6.914, 11.866], [7.937, 7.038, 11.329], [7.728, 6.798, 14.104], [8.18, 1.117, 6.349], [0.695, 7.567, 5.977], [9.844, 1.242, 8.359], [0.072, 10.287, 6.155], [0.232, 5.026, 5.507], [1.72, 10.261, 10.358], [2.716, 5.594, 5.921], [6.854, 4.629, 6.202], [5.634, 1.477, 6.569], [7.288, 1.22, 8.76], [7.012, 1.0, 13.566], [9.772, 1.103, 6.707], [9.594, 9.512, 13.365], [5.046, 8.304, 7.149], [3.22, 8.6, 8.878], [6.993, 4.837, 10.25], [7.586, 6.319, 9.925], [6.85, 6.189, 6.712], [1.762, 8.839, 9.562], [0.929, 5.877, 7.935], [10.278, 2.436, 5.909], [1.172, 0.484, 11.698], [7.044, 1.832, 7.264], [4.376, 10.035, 17.798], [3.021, 3.088, 21.6], [5.418, 1.329, 17.83], [1.772, 6.58, 23.186], [5.876, 4.835, 23.61], [9.433, 9.678, 17.911], [3.031, 10.085, 19.37], [0.626, 4.831, 23.613], [1.773, 3.082, 23.186], [4.254, 1.282, 19.942], [8.271, 3.082, 21.6], [1.259, 3.798, 19.089], [5.657, 5.596, 12.405], [9.684, 8.33, 22.082], [7.023, 3.083, 23.187], [4.075, 4.733, 16.093], [3.138, 3.032, 19.489], [0.628, 8.331, 23.606], [4.435, 8.334, 22.082], [5.55, 10.084, 21.797], [2.084, 3.492, 16.46], [5.484, 5.075, 17.44], [7.014, 4.5, 16.438], [0.628, 1.333, 23.609], [8.27, 6.586, 21.6], [7.105, 1.316, 18.85], [8.844, 6.548, 17.957], [7.736, 6.764, 19.539], [3.069, 4.836, 23.558], [8.324, 3.06, 19.362], [0.298, 6.579, 21.797], [9.355, 1.365, 20.018], [6.94, 8.556, 19.27], [1.764, 8.59, 18.795], [8.298, 10.077, 19.434], [9.445, 8.2, 19.973], [0.301, 3.083, 21.796], [3.019, 10.082, 21.598], [9.985, 7.383, 16.085], [9.685, 4.831, 22.083], [9.716, 4.747, 19.916], [4.681, 3.136, 18.152], [0.749, 2.347, 17.314], [6.442, 6.945, 16.719], [8.32, 1.336, 23.558], [1.772, 10.081, 23.183], [10.376, 7.963, 18.087], [2.043, 1.36, 18.666], [4.172, 6.829, 17.862], [9.686, 1.333, 22.082], [5.877, 1.333, 23.612], [7.021, 6.584, 23.185], [5.054, 8.333, 16.516], [3.07, 8.333, 23.557], [2.983, 6.803, 19.415], [3.069, 1.334, 23.551], [6.916, 4.887, 19.21], [8.317, 4.834, 23.555], [4.435, 4.834, 22.083], [0.98, 6.144, 18.973], [8.32, 8.333, 23.558], [8.269, 10.084, 21.601], [8.213, 5.982, 15.837], [5.549, 3.083, 21.798], [3.02, 6.583, 21.6], [5.878, 8.336, 23.609], [9.45, 3.012, 17.827], [0.296, 10.082, 21.796], [3.83, 4.937, 19.889], [4.437, 1.333, 22.081], [7.023, 10.083, 23.187], [5.549, 6.585, 21.795], [10.108, 2.377, 15.219], [9.282, 4.543, 14.922], [4.051, 8.404, 20.039], [0.317, 7.838, 15.112], [2.297, 4.947, 14.569], [5.844, 9.736, 15.316], [9.553, 0.14, 14.517], [2.366, 7.77, 13.233], [1.631, 7.935, 15.479], [0.47, 4.904, 19.304], [0.632, 0.642, 16.264], [5.124, 6.848, 12.136], [8.806, 2.853, 13.26], [5.961, 1.652, 16.007], [9.343, 3.295, 14.451], [3.907, 7.78, 15.065], [2.451, 4.504, 13.292], [2.663, 7.814, 14.56], [10.272, 0.984, 15.281], [2.844, 4.364, 15.721]]}, "structure_after_r2SCAN": {"cell_angstrom": [10.5, 10.5, 29.0], "elements": "Si O Si O Si O Si Si O O O Si O Si O O O Si O O O O Si O Si O O O O Si O O O O O O Si Si Si Si Si O O O O O Si O O O O O O O O O Si O O O Si Si O O O Si O Si O O Si Si O O Hf Hf O O Hf O Hf O O O O Hf Hf O Hf O Hf O O Hf O O O O O Hf O Hf O O O O Hf O O O O Hf O O Hf O O Hf Hf O O Hf O Hf Hf O Hf O O O Hf O O O Hf O O O O O O Hf Hf O O O O B O O O O O B O B O O B O B B B B", "tags": "01010000111111011111110110011001001011101000011110000010000101001101001012122112212112211222111221112121111122121111221112221212122122122212122211111111111111111111", "positions_angstrom": [[3.743, 9.258, 7.485], [6.306, 3.091, 11.978], [0.996, 9.025, 6.644], [3.769, 1.712, 11.129], [5.669, 6.847, 7.651], [3.729, 0.395, 7.699], [1.188, 6.043, 6.324], [9.689, 3.949, 6.093], [8.052, 9.257, 12.716], [3.932, 6.972, 11.173], [2.112, 5.34, 12.175], [8.676, 1.604, 9.561], [1.504, 7.656, 10.646], [0.626, 3.165, 10.22], [6.398, 7.084, 9.076], [4.33, 4.213, 10.636], [4.48, 1.065, 13.633], [5.799, 4.444, 11.267], [0.8, 2.104, 11.419], [8.127, 1.296, 11.108], [5.731, 8.059, 12.259], [2.915, 3.219, 13.06], [3.985, 4.706, 6.446], [10.408, 8.386, 13.583], [3.351, 1.691, 12.7], [5.349, 4.508, 5.52], [6.988, 3.467, 7.354], [9.511, 2.935, 9.942], [2.136, 0.593, 12.841], [10.188, 5.199, 8.759], [9.614, 4.097, 7.72], [10.305, 10.175, 11.74], [8.946, 6.193, 9.043], [3.477, 3.138, 6.684], [0.432, 4.775, 10.143], [4.702, 2.614, 8.766], [5.799, 1.0, 14.568], [7.314, 7.825, 12.583], [3.68, 2.881, 10.002], [4.295, 1.884, 7.381], [7.587, 2.174, 12.384], [2.595, 9.152, 6.336], [4.532, 5.652, 7.696], [8.241, 4.316, 5.388], [0.747, 9.041, 8.254], [2.119, 3.005, 9.49], [2.438, 6.901, 11.771], [7.945, 7.083, 11.275], [7.495, 7.069, 13.983], [8.18, 1.117, 6.349], [0.695, 7.567, 5.977], [9.844, 1.242, 8.359], [0.072, 10.287, 6.155], [0.232, 5.026, 5.507], [1.816, 10.306, 10.268], [2.716, 5.594, 5.921], [6.854, 4.629, 6.202], [5.634, 1.477, 6.569], [7.288, 1.22, 8.76], [7.07, 1.235, 13.602], [9.772, 1.103, 6.707], [9.556, 9.656, 13.061], [5.046, 8.304, 7.149], [3.22, 8.6, 8.878], [6.966, 4.848, 10.214], [7.585, 6.319, 9.898], [6.85, 6.189, 6.712], [1.765, 8.85, 9.54], [0.929, 5.877, 7.935], [10.278, 2.436, 5.909], [1.157, 0.519, 11.55], [7.044, 1.832, 7.264], [3.853, 10.484, 17.422], [2.402, 3.544, 21.1], [4.929, 1.73, 17.447], [1.154, 7.036, 22.687], [5.257, 5.291, 23.111], [8.98, 10.142, 17.43], [2.47, 10.535, 18.934], [0.007, 5.287, 23.113], [1.154, 3.539, 22.687], [3.697, 1.741, 19.446], [7.652, 3.538, 21.101], [0.633, 4.176, 18.736], [5.613, 5.702, 12.282], [9.065, 8.786, 21.583], [6.404, 3.539, 22.687], [3.619, 5.083, 15.702], [2.59, 3.49, 18.927], [0.009, 8.787, 23.107], [3.816, 8.791, 21.582], [4.931, 10.54, 21.297], [1.88, 3.703, 16.615], [5.05, 5.422, 17.032], [6.561, 4.835, 15.975], [0.009, 1.789, 23.11], [7.651, 7.042, 21.1], [6.596, 1.766, 18.455], [8.539, 6.878, 17.578], [7.157, 7.249, 18.885], [2.45, 5.292, 23.059], [7.763, 3.536, 18.898], [-0.32, 7.035, 21.297], [8.858, 1.809, 19.506], [6.341, 9.124, 18.531], [1.26, 8.987, 18.373], [7.808, 10.566, 18.918], [8.789, 8.668, 19.47], [-0.318, 3.539, 21.297], [2.4, 10.538, 21.099], [9.814, 7.698, 15.75], [9.066, 5.287, 21.584], [9.144, 5.196, 19.457], [4.312, 3.564, 17.791], [0.183, 2.654, 17.077], [6.226, 7.232, 16.781], [7.701, 1.792, 23.058], [1.152, 10.537, 22.684], [9.933, 8.425, 17.676], [1.373, 1.717, 18.471], [3.815, 7.172, 17.525], [9.066, 1.789, 21.583], [5.258, 1.789, 23.112], [6.402, 7.04, 22.686], [4.945, 8.795, 16.586], [2.451, 8.789, 23.057], [2.474, 7.223, 18.95], [2.45, 1.791, 23.052], [6.444, 5.287, 18.781], [7.698, 5.29, 23.055], [3.816, 5.29, 21.584], [0.488, 6.537, 18.564], [7.701, 8.79, 23.059], [7.65, 10.54, 21.102], [7.976, 6.155, 15.616], [4.93, 3.539, 21.298], [2.401, 7.039, 21.1], [5.259, 8.792, 23.11], [8.883, 3.464, 17.348], [-0.322, 10.538, 21.297], [3.258, 5.349, 19.427], [3.818, 1.789, 21.581], [6.404, 10.539, 22.688], [4.93, 7.041, 21.296], [9.985, 2.61, 14.948], [9.121, 4.78, 14.756], [3.528, 8.837, 19.558], [0.269, 8.003, 14.829], [1.681, 4.666, 14.424], [5.915, 10.165, 15.499], [9.62, 0.369, 14.123], [2.52, 7.741, 13.142], [1.558, 7.989, 15.276], [-0.088, 5.323, 18.88], [0.478, 0.906, 16.044], [5.063, 6.924, 11.916], [8.726, 3.163, 13.005], [5.57, 2.17, 15.681], [9.225, 3.561, 14.212], [3.855, 8.34, 15.024], [2.259, 4.428, 13.194], [2.683, 8.022, 14.459], [10.219, 1.201, 14.979], [2.424, 4.48, 15.587]]}, "notes_on_the_results": {"known_limit": "The melt's height was fixed by an assumed volume for each oxide, mostly near its crystal's, so the added thickness largely repeats that input, and says little about which volumes suit a glass. Also, the blank's own HfO₂ opens about two Si–O–Si bridges a cell, and leaves about four more oxygens on one Si, so a gain in bridges against the blank needn't mean that a layer makes any. "}, "run_times": ["melt and quench of 2 cells with the learned potential PET-MAD, 64 runs (164 atoms): 2,351 to 4,803 s each on 4 vCPUs (AMD EPYC, Intel Xeon).", "r²SCAN relaxation, 128 runs (164 atoms): 96 to 655 s each on 16 vCPUs (AMD EPYC, Intel Xeon).", "HSE06 single point, 4 runs (164 atoms): 414 to 902 s each on 16 vCPUs (AMD EPYC, Intel Xeon)."]}